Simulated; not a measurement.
{"formula": "Sr2CaPd6Pt3", "space_group": "R-3m", "property": "Bader charges", "method": {"name": "r²SCAN, with Bader's analysis of the density", "program": "our DFT code", "known_error": "In our tests on over 100 crystals, our DFT code's and VASP's mean charges of an element differed by 0.01 e in the median, and by about 0.3 e at most, in perchlorates, where our DFT code's match a calculation with all the electrons."}, "notes": ["Sites are numbered by element in the order of the structure's list, and are given only where an element's atoms differ by 0.05 e or more.", "A Bader charge is not an oxidation state: in a salt it's usually smaller, and in an alloy it also counts how the atoms share the space.", "Our own script averages the atoms' charges, and gives any maximum of the density on a bond between two like atoms of a non-metal or metalloid to those atoms.", "Electrons between the atoms, as in an electride, count as an atom's unless the density has a maximum there.", "The values leave out spin–orbit coupling."], "structure": {"cell": {"a": 5.437, "c": 26.725}, "sites": [["Sr", "6c", 0, 0, 0.1395], ["Ca", "3a", 0, 0, 0], ["Pd", "18h", 0.1661, 0.8339, 0.2511], ["Pt", "3b", 0, 0, 0.5], ["Pt", "6c", 0, 0, 0.3322]], "relaxed_in": "r²SCAN", "starting_structure": "a calculated one from the Open Quantum Materials Database"}, "values": {"mean_charges_e": {"Sr": 1.35, "Ca": 1.48, "Pd": -0.37, "Pt": -0.65}, "charges_of_unlike_sites_e": {"Pt1": -0.89, "Pt2": -0.54}, "mean_basin_volumes_Å3": {"Sr": 17.2, "Ca": 13.8, "Pd": 19.2, "Pt": 21.6}}, "ground_state": {"method": "r²SCAN", "program": "our DFT code", "energy_above_hull_meV_per_atom": 88, "magnetic_order": "none"}, "run_times": {"this_property": ["Our DFT code, r²SCAN single point with Bader charges (12 atoms, 500 k-points): 53 s on 4 vCPUs (Intel Xeon)."]}}